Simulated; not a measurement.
{"formula": "BaSrCaWO6", "space_group": "Cm", "property": "spin–orbit splittings at the band edges", "method": {"name": "r²SCAN with spin–orbit coupling", "program": "dft", "known_error": "In our tests on 11 semiconductors with no atom heavier than tellurium, r²SCAN's split-off energies were typically 5% under the measured ones (in Carrier and Wei, arXiv:cond-mat/0403409), while its gaps are usually too narrow, and its spin splittings have had only one test against measurement (Sakano et al., arXiv:1205.3005)."}, "notes": ["The bands, and so the gap, were made self-consistent with spin–orbit coupling, with no atom moved.", "Coordinates of k are in the reciprocal axes of the conventional cell.", "The remaining notes are on the crystal's structure and ground state.", "In a wide-gap oxide of Ti, V, Nb, Ta, Mo or W, the gap in r²SCAN is typically 0 to 15% below the measured edge of absorption, by our tests."], "values": {"r²SCAN_gap_without_the_coupling_eV": 3.48, "r²SCAN_gap_with_the_coupling_eV": 3.45, "valence_top_at": "zone-boundary point k = (1, 0, 0)", "conduction_bottom_at": "zone-boundary point k = (1, 0, 0)", "valence_spin_splitting_meV": 0, "valence_spin_splitting_coefficient_α_eV_Å": "under 0.05", "conduction_spin_splitting_meV": 0, "conduction_spin_splitting_coefficient_α_eV_Å": 0.09}, "structure": {"cell": {"a": 10.121, "b": 5.87, "c": 5.92, "beta": 125.15}, "sites": [["Ba", "2a", 0, 0, 0], ["Sr", "2a", 0.4975, 0, 0.4826], ["Ca", "2a", 0.2501, 0, 0.747], ["W", "2a", 0.7487, 0, 0.2472], ["O", "2a", 0.5236, 0, 0.9388], ["O", "2a", 0.976, 0, 0.5315], ["O", "4b", 0.2093, 0.2769, 0.4419], ["O", "4b", 0.2861, 0.2605, 0.0681]], "relaxed_in": "r²SCAN", "starting_structure": "a calculated one from the Materials Project"}, "ground_state": {"method": "r²SCAN", "program": "dft", "energy_above_hull_meV_per_atom": 14, "magnetic_order": "none"}, "notes_on_the_results": {"notes": ["Without the coupling, neither edge is a threefold level that lies clear of the other bands, so no split-off energy is given.", "Spins at the valence edge: the band's two branches lie within 1 meV of each other. Near the zone-boundary point k = (1, 0, 0) they have no splitting that is linear in k, or one with a coefficient under 0.05 eV Å. The fit gives about 0.032, which is too small to be resolved here.", "Spins at the conduction edge: the band's two branches lie within 1 meV of each other. Near the zone-boundary point k = (1, 0, 0) they part by 2αk, with a linear coefficient α of 0.09 eV Å along [0 1 0], 0.05 roughly along [0 0 1], and next to nothing at right angles to both. The spins mix Rashba's pattern with Dresselhaus's. Their component along any one axis makes up at most 73% of their squared length, with each direction of k weighted by its splitting squared. Rashba's pattern makes up 31% of the spins' squared length, with the same weights."]}, "run_times": {"this_property": ["r²SCAN+SOC single point with band energies (10 atoms, 4×4×4 k-mesh, with a search for the band edges over many further k-points): 20 s on 16 vCPUs (AMD EPYC)."]}}